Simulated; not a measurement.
{"formula": "Na3Ca2ZrO6", "space_group": "C2/m", "property": "magnetic ground state among collinear orders", "method": {"name": "r²SCAN", "program": "dft", "known_error": "On oxides and halides that come out as metals without a U in our tests, it told rightly whether a magnet has a net moment or is an antiferromagnet in 25 of 44, and gave moments to 32 of 38 that have no magnetic order. Its competing phases and elements may have used any of our builds. Put on one zero, their energies agreed within 0.13 meV per atom in nine of ten, but about one magnetic run in fifty ended in another state."}, "notes": ["The moments are spins alone, and a site's is that within a sphere whose radius is about 0.4 of its atom's shortest bond.", "A label such as O1 counts that element's sites, in the structure's order.", "r²SCAN can give a metal moments that are too large, or that the real one lacks, and can choose the wrong order."], "caution": "Some of these results are doubtful; see the notes after them.", "structure": {"cell": {"a": 5.82, "b": 10.075, "c": 5.763, "beta": 109.88}, "sites": [["Na", "2a", 0, 0, 0], ["Na", "4g", 0, 0.3326, 0], ["Ca", "4h", 0, 0.1671, 0.5], ["Zr", "2d", 0, 0.5, 0.5], ["O", "4i", 0.2666, 0, 0.7131], ["O", "8j", 0.225, 0.3476, 0.7171]], "relaxed_in": "r²SCAN", "starting_structure": "a calculated one from the Alexandria database"}, "values": {"magnetic_order": "ferromagnetic", "kind_of_order_is_decided_in_this_method": false, "net_moment_μB_per_formula_unit": 1.0, "magnetisation_T": 0.073, "site_moments_μB": {"O1": 0.19, "O2": 0.16}, "spin_polarisation_at_fermi_level_percent": -100, "whole_band_gap_of_the_insulating_spin_eV": 5.51, "list_of_orders": [{"order": "parallel spins", "energy_meV_per_magnetic_atom": 0}, {"order": "spins opposed in all of the O1–O1 pairs at 3.49 Å and none at 5.58 Å (0.2 μB on only 1/3 of the O)", "energy_meV_per_magnetic_atom": 2.9}, {"order": "spins opposed in none of the O1–O1 pairs at 3.49 Å and all at 5.58 Å (0.2 μB on only 1/3 of the O)", "energy_meV_per_magnetic_atom": 6.6}, {"order": "spins opposed in all of the O1–O1 pairs at 3.49 Å and all at 5.58 Å (0.2 μB on only 1/3 of the O)", "energy_meV_per_magnetic_atom": 7.7}]}, "ground_state": {"method": "r²SCAN", "program": "dft", "energy_above_hull_meV_per_atom": 71}, "notes_on_the_results": {"notes": ["By their coarse meshes of k-points, the list's energies can be several meV off.", "The polarisation is averaged over about 0.1 eV, and is negative since it favours the minority spin.", "The magnetic order is undecided, since the lowest states are too close to rank with confidence. One of them has opposed spins and no net moment, and the values are for another.", "This is the lowest state found from 18 collinear starts. The list's distances and energies, per O, are from rougher runs with fewer k-points, on the structure relaxed from parallel spins. With the two compared states relaxed and with the full k-points, the best other state lies 3.1 meV per O higher. The list leaves out the state without moments, which lies at +10.2.", "The ground state's Fermi level lies about 0.2 eV below a gap of about 5.1 eV, with 1 hole between them for every 12 atoms. It is a half-metal, with its gap in the majority spin. The crystal's carriers and moments are those of holes in its anions' p bands. A functional without exact exchange spreads such holes too far, and so can a hybrid on the same symmetric structure. A real crystal would probably trap them, on single anions or in bonds between two, and not be a magnetic metal."]}}